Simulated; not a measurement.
{"formula": "KFe(SeO4)2", "space_group": "C2/m", "property": "Bader charges", "method": {"name": "r²SCAN+U (U = 2.5 eV on Fe), with Bader's analysis of the density", "program": "our DFT code", "known_error": "In our tests on over 100 crystals, our DFT code's and VASP's mean charges of an element differed by 0.01 e in the median, and by about 0.3 e at most, in perchlorates, where our DFT code's match a calculation with all the electrons."}, "notes": ["Sites are numbered by element in the order of the structure's list, and are given only where an element's atoms differ by 0.05 e or more.", "A Bader charge is not an oxidation state: in a salt it's usually smaller, and in an alloy it also counts how the atoms share the space.", "Our own script averages the atoms' charges, and gives any maximum of the density on a bond between two like atoms of a non-metal or metalloid to those atoms.", "The remaining notes are on the crystal's structure and ground state.", "In our tests on oxides, the gap in r²SCAN with a U missed measured ones by 0.5 eV on average, and was about as often too wide as too narrow.", "r²SCAN+U can choose the wrong magnetic order, or give one to a crystal that really has none."], "values": {"mean_charges_e": {"K": 0.91, "Fe": 2.05, "Se": 3.0, "O": -1.12}, "charges_of_unlike_sites_e": {"O1": -1.12, "O2": -1.08, "O3": -1.14}, "mean_basin_volumes_Å3": {"K": 20.3, "Fe": 7.5, "Se": 8.4, "O": 16.2}}, "structure": {"cell": {"a": 8.351, "b": 5.448, "c": 7.949, "beta": 95.47}, "sites": [["K", "2a", 0, 0, 0], ["Fe", "2c", 0, 0, 0.5], ["Se", "4i", 0.3749, 0, 0.7025], ["O", "4i", 0.2367, 0, 0.5399], ["O", "4i", 0.3099, 0, 0.8872], ["O", "8j", 0.0097, 0.2545, 0.3153]], "relaxed_in": "r²SCAN+U (U = 2.5 eV on Fe)", "starting_structure": "a calculated one, made by putting other elements into a structure from the Materials Project or the Crystallography Open Database and relaxing it with the learned potential PET-OMat"}, "ground_state": {"method": "r²SCAN+U", "program": "our DFT code", "energy_above_hull_meV_per_atom": 0, "magnetic_order": "antiferromagnetic"}, "notes_on_the_results": {"notes": ["The basins leave out 3% of the cell, where the density is under 0.001 electrons per bohr³."]}, "run_times": {"this_property": ["Our DFT code, r²SCAN+U single point with Bader charges (24 atoms, 120 k-points, spin-polarised): 66 s on 16 vCPUs (AMD EPYC)."]}}